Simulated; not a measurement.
{"material": "amorphous SiO₂/largely crystalline HfO₂ with an oxide layer of Y, at 10.9×10¹⁴ cations/cm²", "family": "thinner and thicker dipole layers between amorphous silica and largely crystalline hafnia", "design": {"dopant": "Y", "codopant": null, "share": 50, "cations": 12}, "added_cations_1e14_per_cm2": {"Y": 10.88}, "method": "Learned potentials made this structure. NEP89 quenched the two films, and PET-MAD relaxed them, and then, with every mass set to 25 u, melted the middle of the stack at 5000 K, held it at 3200 K for 4.5 ps, cooled it to 1400 K in 9 ps and then to 100 K, and relaxed it. r²SCAN at 500 eV (PAW, Γ point, dipole correction) then relaxed it for up to 12 steps, towards 0.12 eV/Å. Atoms tagged 0 stayed where the potentials put them, and those tagged 2 moved as one body. The undoped stacks' and crystalline oxides' values were calculated beforehand in the DFT code, with the same PAW files. A threshold shift is the vacuum step of a blank, which is the same stack with a layer of HfO₂, less this stack's. The blank's layer has as many cations as this one. What HSE06 adds to the blank is taken from a blank with eight. No cell was tested for whether bonds still join the silica to the hafnia.", "check_against_measurements": "At this dose the method failed its check. With La, Al and Y, mean shifts from the blank were 0.37 V off, where predicting no shift gives 0.29, though the three came out in the measured order. From the stack with no layer, which wasn't the check's zero, they were 0.20 V off. The measured values were interpolated or scaled from other doses, and the other elements and quantities are unchecked at this one. Measured with Y alone, in other stacks: −0.14 V for 0.1 nm of its oxide, and −0.22 V for 0.7 nm (Zheng et al., IEEE Transactions on Electron Devices, 2022).", "limits": "There is no silicon channel, gate metal or fixed charge, and the layer was put at the interface by hand. The potentials have no explicit long-range electrostatics. PET-MAD's energies favour large dipoles more than r²SCAN's do, so it probably exaggerates differences between layers. The slab's free faces can set its gap. The melt's height is fixed by an assumed volume for each oxide, which the added thickness mostly repeats.", "note": "This is one small glass. Its step scatters from glass to glass by 0.6 to 1.2 V, depending on the layer, so only the mean of many is a prediction. A state's shares are as the DFT code divides it among the atoms, and another division would give other shares.", "zero_of_the_shifts": "The blank only adds HfO₂ to HfO₂, which should shift nothing, yet its vacuum step lies 0.41 ± 0.05 V from that of the stack with no layer, for an unknown cause. So the zero of these shifts is unsure by about that much, and those from the blank were mostly more negative than the measured ones.", "threshold_shift_of_all_cells_V": {"mean": -0.667, "standard_error": 0.079, "cells": 128, "mean_from_the_stack_with_no_layer": -0.257}, "r2SCAN": {"vacuum_step_hafnia_less_silica_eV": -2.345, "slab_gap_eV": 4.071, "highest_filled_state_shares": {"Si": 0.03, "O": 0.95, "Hf": 0.0, "Y": 0.02}, "lowest_empty_state_shares": {"Si": 0.02, "O": 0.46, "Hf": 0.41, "Y": 0.11}, "threshold_shift_V": -0.237, "largest_force_left_eV_per_angstrom": 0.064, "dopants": {"Y": {"effective_coordination_number": 5.31, "oxygen_bond_angstrom": 2.256, "share_of_its_oxygens_on_Si": 0.48, "share_of_its_oxygens_on_Hf": 0.54}}, "Si_O_Si_bridges": 38, "oxygens_on_one_Si": 20, "O_O_bonds": 0}, "structure_from_the_learned_potentials": {"cell_angstrom": [10.5, 10.5, 31.0], "elements": "Si O O O O O Si O O O O O Si Si O Si O O O Si O O O Si O Si Si Si O O Si Si O Si Si Si O O O Si Si O Si O O Si O O O O O Si O Si O O O O Si O Si O Si O O O O O O O O O O O O O O O Hf Hf O O O O O Hf Hf Hf Hf O O O O O O O Hf O Hf Hf O Hf O Hf Hf O O O O O Hf O O O O O O Hf O O O Hf O O Hf Hf O Hf O O Hf O Hf Hf O Hf O O O O O O Hf Hf O O Y O O O Y O Y O O Y O Y Y Y Y O O Y Y O Y O O O O O O Y", "tags": "110111110011111110000100100001110110001000001000001010101010001011100111111222121221212111212211212222212221112112122112121111122212212211122211111111111111111111111111111111", "positions_angstrom": [[10.056, 1.34, 12.031], [0.854, 3.626, 15.703], [5.498, 1.942, 7.983], [1.023, 10.334, 15.078], [0.651, 0.236, 12.476], [1.03, 4.808, 9.634], [1.959, 6.13, 9.532], [2.453, 5.538, 14.739], [8.62, 5.064, 6.884], [3.021, 6.167, 8.19], [5.465, 3.526, 11.589], [7.433, 4.893, 13.077], [8.469, 10.235, 13.898], [5.947, 4.919, 12.326], [10.457, 5.493, 13.851], [7.089, 8.192, 17.068], [8.587, 0.726, 12.567], [2.45, 4.68, 5.98], [6.457, 4.384, 8.212], [3.416, 8.642, 6.444], [3.221, 0.674, 7.623], [8.04, 6.017, 9.497], [1.993, 8.897, 7.24], [6.089, 3.212, 7.161], [7.159, 9.265, 13.925], [8.752, 9.887, 7.506], [2.376, 6.126, 6.675], [6.188, 8.374, 7.995], [5.011, 3.895, 6.158], [3.98, 1.708, 10.12], [0.911, 5.178, 15.177], [4.192, 2.47, 11.559], [9.232, 0.253, 6.206], [7.158, 6.999, 10.496], [5.644, 9.113, 14.558], [0.744, 7.982, 7.767], [3.233, 3.182, 7.976], [9.786, 8.64, 7.678], [1.061, 7.499, 9.287], [7.53, 5.58, 7.999], [8.826, 3.444, 6.785], [0.48, 1.343, 7.823], [0.002, 1.269, 6.264], [3.533, 9.895, 5.414], [2.537, 6.18, 11.078], [3.462, 3.5, 6.377], [7.404, 2.807, 6.313], [4.726, 8.61, 7.378], [8.807, 0.345, 8.825], [3.287, 2.171, 5.47], [8.453, 7.586, 16.475], [3.953, 1.818, 8.525], [6.037, 2.663, 14.353], [2.821, 0.724, 6.017], [8.599, 0.741, 15.145], [9.991, 2.781, 5.857], [4.837, 5.309, 13.46], [9.069, 2.975, 8.327], [0.754, 9.595, 13.686], [6.768, 6.92, 7.577], [9.789, 1.638, 8.884], [0.836, 6.633, 6.837], [4.873, 1.553, 14.197], [7.237, 9.408, 7.331], [4.597, 1.271, 12.621], [10.231, 1.747, 10.45], [2.818, 3.192, 11.958], [3.229, 7.18, 5.763], [1.272, 0.677, 5.503], [8.152, 7.445, 11.687], [5.96, 6.112, 11.209], [6.401, 8.226, 9.643], [1.02, 5.488, 21.558], [8.993, 5.522, 21.9], [8.938, 1.878, 21.953], [10.073, 5.446, 25.537], [2.016, 5.452, 25.576], [7.584, 3.704, 23.768], [2.455, 5.397, 19.932], [0.868, 0.197, 25.157], [1.097, 3.893, 19.518], [10.11, 3.696, 23.579], [2.017, 8.946, 25.576], [6.075, 8.868, 21.379], [4.818, 5.458, 25.518], [7.704, 1.97, 20.22], [3.448, 8.951, 24.042], [0.029, 3.663, 21.468], [4.479, 6.865, 17.802], [3.659, 8.961, 21.989], [4.819, 1.957, 25.52], [3.772, 3.783, 19.866], [10.11, 7.198, 23.58], [4.859, 7.203, 23.559], [0.918, 1.802, 21.212], [3.674, 5.461, 21.867], [8.701, 5.454, 24.064], [0.324, 5.948, 16.519], [8.701, 1.954, 24.064], [0.868, 7.199, 25.158], [7.586, 7.206, 23.768], [6.109, 0.206, 25.151], [4.818, 8.955, 25.516], [10.228, 0.164, 21.511], [0.87, 3.698, 25.159], [2.33, 0.198, 23.758], [4.858, 3.701, 23.563], [3.558, 2.261, 14.83], [9.057, 3.642, 20.157], [8.592, 5.342, 18.255], [6.111, 3.705, 25.151], [0.051, 8.96, 17.953], [6.231, 0.454, 19.735], [7.258, 5.456, 25.581], [3.713, 1.974, 21.839], [2.333, 3.701, 23.761], [10.073, 8.954, 25.536], [9.932, 7.052, 17.922], [0.964, 6.884, 19.416], [2.02, 1.947, 25.576], [6.216, 2.084, 21.614], [6.111, 7.206, 25.148], [5.578, 5.298, 16.828], [3.795, 7.155, 19.768], [4.822, 7.307, 21.531], [7.904, 5.366, 20.192], [8.923, 7.242, 19.887], [3.45, 1.95, 24.044], [7.261, 1.957, 25.586], [7.582, 0.207, 23.77], [5.054, 3.744, 21.388], [7.258, 8.957, 25.582], [3.449, 5.453, 24.044], [4.865, 0.232, 21.392], [2.33, 7.201, 23.757], [8.7, 8.956, 24.062], [8.977, 8.939, 21.932], [0.892, 9.057, 21.019], [8.315, 3.774, 16.06], [4.857, 0.204, 23.563], [10.078, 1.948, 25.532], [10.109, 0.194, 23.577], [10.377, 7.254, 21.396], [6.839, 3.71, 17.475], [9.019, 0.289, 19.861], [6.176, 5.728, 21.204], [8.662, 6.842, 13.592], [2.993, 5.612, 17.916], [3.745, 8.692, 17.556], [6.46, 7.479, 18.423], [1.789, 1.591, 15.965], [4.686, 8.364, 13.587], [2.148, 8.871, 19.109], [7.304, 9.709, 17.605], [3.058, 1.285, 17.627], [7.602, 9.08, 19.988], [0.394, 1.667, 17.692], [9.294, 0.298, 17.37], [1.067, 4.274, 11.668], [4.961, 0.351, 17.786], [8.212, 2.979, 14.134], [1.604, 8.323, 13.32], [5.896, 8.196, 15.931], [4.325, 4.277, 15.328], [10.05, 3.662, 17.697], [6.574, 3.77, 19.62], [3.214, 6.948, 13.014], [5.164, 0.126, 15.025], [10.13, 2.783, 12.76], [9.63, 9.062, 13.811], [8.175, 2.195, 18.16], [5.525, 2.394, 17.064], [3.578, 0.044, 19.83], [2.471, 2.039, 19.608]]}, "structure_after_r2SCAN": {"cell_angstrom": [10.5, 10.5, 31.0], "elements": "Si O O O O O Si O O O O O Si Si O Si O O O Si O O O Si O Si Si Si O O Si Si O Si Si Si O O O Si Si O Si O O Si O O O O O Si O Si O O O O Si O Si O Si O O O O O O O O O O O O O O O Hf Hf O O O O O Hf Hf Hf Hf O O O O O O O Hf O Hf Hf O Hf O Hf Hf O O O O O Hf O O O O O O Hf O O O Hf O O Hf Hf O Hf O O Hf O Hf Hf O Hf O O O O O O Hf Hf O O Y O O O Y O Y O O Y O Y Y Y Y O O Y Y O Y O O O O O O Y", "tags": "110111110011111110000100100001110110001000001000001010101010001011100111111222121221212111212211212222212221112112122112121111122212212211122211111111111111111111111111111111", "positions_angstrom": [[10.215, 1.318, 11.895], [1.011, 3.886, 15.395], [5.498, 1.942, 7.983], [1.01, 10.362, 14.853], [0.754, 0.147, 12.256], [0.97, 4.824, 9.515], [1.925, 6.119, 9.459], [2.424, 5.764, 14.318], [8.62, 5.064, 6.884], [3.021, 6.167, 8.19], [5.394, 3.634, 11.471], [7.423, 4.974, 12.828], [8.474, 10.357, 13.579], [5.88, 5.004, 12.235], [10.429, 5.471, 13.431], [7.124, 8.409, 16.596], [8.685, 0.764, 12.22], [2.45, 4.68, 5.98], [6.457, 4.384, 8.212], [3.416, 8.642, 6.444], [3.221, 0.674, 7.623], [7.99, 6.034, 9.517], [1.993, 8.897, 7.24], [6.089, 3.212, 7.161], [7.072, 9.572, 13.624], [8.752, 9.887, 7.506], [2.376, 6.126, 6.675], [6.188, 8.374, 7.995], [5.011, 3.895, 6.158], [3.972, 1.679, 10.099], [0.922, 5.38, 14.742], [4.177, 2.522, 11.474], [9.232, 0.253, 6.206], [7.104, 7.056, 10.475], [5.583, 9.37, 14.242], [0.744, 7.982, 7.767], [3.233, 3.182, 7.976], [9.786, 8.64, 7.678], [1.056, 7.511, 9.286], [7.53, 5.58, 7.999], [8.826, 3.444, 6.785], [0.48, 1.343, 7.823], [0.002, 1.269, 6.264], [3.533, 9.895, 5.414], [2.542, 6.115, 10.969], [3.462, 3.5, 6.377], [7.404, 2.807, 6.313], [4.726, 8.61, 7.378], [8.807, 0.345, 8.825], [3.287, 2.171, 5.47], [8.428, 7.764, 15.926], [3.953, 1.818, 8.525], [6.273, 2.675, 14.139], [2.821, 0.724, 6.017], [8.682, 0.927, 14.767], [9.991, 2.781, 5.857], [4.837, 5.407, 13.415], [9.069, 2.975, 8.327], [0.733, 9.544, 13.5], [6.768, 6.92, 7.577], [9.789, 1.638, 8.884], [0.836, 6.633, 6.837], [4.976, 1.769, 14.031], [7.237, 9.408, 7.331], [4.662, 1.342, 12.507], [10.362, 1.857, 10.375], [2.783, 3.177, 11.879], [3.229, 7.18, 5.763], [1.272, 0.677, 5.503], [8.059, 7.539, 11.674], [5.834, 6.234, 11.149], [6.382, 8.285, 9.626], [1.046, 5.861, 20.958], [9.018, 5.87, 21.313], [8.956, 2.239, 21.361], [10.086, 5.818, 24.93], [2.029, 5.824, 24.969], [7.597, 4.076, 23.161], [2.497, 5.744, 19.346], [0.881, 0.569, 24.549], [1.13, 4.258, 18.947], [10.123, 4.068, 22.972], [2.03, 9.318, 24.969], [6.085, 9.224, 20.812], [4.83, 5.83, 24.91], [7.716, 2.315, 19.648], [3.461, 9.323, 23.434], [0.047, 4.03, 20.877], [4.555, 7.239, 17.246], [3.66, 9.317, 21.383], [4.832, 2.33, 24.912], [3.786, 4.123, 19.254], [10.123, 7.57, 22.973], [4.872, 7.575, 22.952], [0.927, 2.165, 20.618], [3.673, 5.82, 21.252], [8.714, 5.826, 23.457], [0.289, 6.25, 15.97], [8.713, 2.326, 23.456], [0.881, 7.571, 24.551], [7.599, 7.578, 23.161], [6.122, 0.578, 24.544], [4.83, 9.327, 24.908], [10.258, 0.526, 20.918], [0.882, 4.07, 24.551], [2.343, 0.57, 23.151], [4.871, 4.073, 22.956], [3.66, 2.526, 14.587], [9.088, 3.991, 19.565], [8.612, 5.669, 17.716], [6.123, 4.077, 24.544], [0.017, 9.256, 17.444], [6.278, 0.787, 19.187], [7.27, 5.828, 24.974], [3.724, 2.344, 21.24], [2.345, 4.073, 23.154], [10.086, 9.326, 24.928], [9.966, 7.346, 17.394], [1.044, 7.218, 18.783], [2.032, 2.319, 24.968], [6.228, 2.453, 21.038], [6.123, 7.578, 24.541], [5.688, 5.645, 16.366], [3.801, 7.481, 19.163], [4.83, 7.677, 20.929], [7.907, 5.73, 19.624], [8.982, 7.581, 19.33], [3.462, 2.323, 23.437], [7.273, 2.329, 24.979], [7.595, 0.579, 23.162], [5.061, 4.098, 20.778], [7.27, 9.329, 24.974], [3.461, 5.825, 23.436], [4.886, 0.59, 20.806], [2.342, 7.573, 23.149], [8.713, 9.329, 23.455], [9.006, 9.304, 21.343], [0.908, 9.414, 20.408], [8.433, 4.122, 15.569], [4.87, 0.576, 22.955], [10.09, 2.32, 24.925], [10.121, 0.566, 22.97], [10.423, 7.624, 20.818], [6.882, 4.063, 16.92], [9.038, 0.636, 19.298], [6.18, 6.095, 20.631], [8.663, 6.845, 13.515], [3.127, 5.876, 17.229], [3.768, 9.035, 17.007], [6.523, 7.73, 17.989], [1.754, 1.768, 15.4], [4.57, 8.708, 13.278], [2.143, 9.274, 18.455], [7.373, 9.924, 17.096], [2.982, 1.449, 17.082], [7.638, 9.414, 19.448], [0.443, 1.944, 17.25], [9.341, 0.578, 16.886], [1.07, 4.296, 11.544], [4.964, 0.705, 17.272], [8.318, 3.121, 13.741], [1.532, 8.232, 13.188], [5.861, 8.349, 15.547], [4.048, 4.554, 15.362], [10.06, 3.926, 17.226], [6.604, 4.13, 19.068], [3.313, 7.083, 12.722], [5.15, 0.332, 14.895], [10.363, 2.674, 12.762], [9.58, 9.134, 13.594], [8.168, 2.501, 17.6], [5.388, 2.851, 16.73], [3.615, 0.4, 19.264], [2.454, 2.371, 18.995]]}, "run_times": ["melt and quench of 2 cells with the learned potential PET-MAD, 64 runs (174 atoms): 2,222 to 5,512 s each on 4 vCPUs (AMD EPYC, Intel Xeon).", "r²SCAN relaxation, 128 runs (174 atoms): 111 to 937 s each on 16 vCPUs (AMD EPYC, Intel Xeon).", "HSE06 single point, 4 runs (174 atoms): 446 to 554 s each on 16 vCPUs (AMD EPYC)."]}